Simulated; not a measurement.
{"formula": "NiPdGe2", "space_group": "Pmn2_1", "property": "electric field gradients and quadrupole couplings", "method": {"name": "r²SCAN", "program": "our DFT code", "known_error": "In our tests on 74 crystals, 83 quadrupole couplings of various elements lay typically 10% from the measured ones, and within 25% four times in five, though small ones can be far off."}, "notes": ["The gradients are for atoms at rest. Vzz is the tensor's principal value of largest size. A coupling is the size of eQVzz/h, for the isotope's tabulated quadrupole moment Q (Stone, IAEA, INDC(NDS)-0833, 2021). A site's number counts its element's sites in the structure's order.", "The gradient at Pd is what is left of large parts that cancel. In our repeats of gradients over 0.3 × 10²¹ V/m² that passed our other checks, our DFT code's and VASP's sizes differed by over a quarter at 3 of 36 sites of Pd and 12 of 55 of Pt.", "The gradient at Ni is less sure than the known error says. In our repeats of gradients over 0.3 × 10²¹ V/m² that passed our other checks, our DFT code's and VASP's sizes differed by over a quarter at 17 of 48 sites of Ni and 12 of 44 of Ir, against 4% of all others."], "caution": "Some of these results are doubtful; see the notes after them.", "structure": {"cell": {"a": 3.504, "b": 5.576, "c": 6.058}, "sites": [["Ni", "2a", 0, 0.249, 0], ["Pd", "2a", 0, 0.7412, 0.1171], ["Ge", "2a", 0, 0.0559, 0.388], ["Ge", "2a", 0, 0.5726, 0.7218]], "relaxed_in": "r²SCAN", "starting_structure": "a calculated one from the Open Quantum Materials Database"}, "values": {"sites": {"Ni": {"Vzz_1e21_V_per_m2": -1.02, "asymmetry": 0.82, "isotope": "61Ni", "quadrupole_coupling_size_MHz": 3.98, "highest_NQR_line_MHz": 2.2}, "Pd": {"Vzz_1e21_V_per_m2": 3.05, "asymmetry": 0.65, "isotope": "105Pd", "quadrupole_coupling_size_MHz": 48.7, "highest_NQR_line_MHz": 13.6}, "Ge1": {"Vzz_1e21_V_per_m2": -6.5, "asymmetry": 0.54, "Vzz_axis": "towards a neighbouring Pd", "isotope": "73Ge", "quadrupole_coupling_size_MHz": 30.8, "highest_NQR_line_MHz": 5.01}, "Ge2": {"Vzz_1e21_V_per_m2": -6.06, "asymmetry": 0.96, "Vzz_axis": "towards a neighbouring Ni", "isotope": "73Ge", "quadrupole_coupling_size_MHz": 28.7, "highest_NQR_line_MHz": 4.41}}}, "ground_state": {"method": "r²SCAN", "program": "our DFT code", "energy_above_hull_meV_per_atom": 45, "magnetic_order": "none"}, "notes_on_the_results": {"notes": ["By Löwdin's projections, Ge1's p orbital along the axis of Vzz holds 0.99 electrons, and the two across it 0.90 each on average; Ge2's p orbital along the axis of Vzz holds 1.02 electrons, and the two across it 0.90 each on average. These counts move charge from anions to cations, so they compare only between sites with like neighbours, and to about 0.03 electron. In our tests an imbalance of under 0.2 electron followed the gradient poorly.", "At Ni and Pd, a coarser mesh of k-points may change the gradient by up to a quarter, or by 0.04 × 10²¹ V/m² where it is small.", "Where the asymmetry is near 1, Vzz's sign and axis say little.", "The remaining notes are on the crystal's structure and ground state.", "Another structure of this formula, one from the Materials Project in space group Pmc2_1, lies 31 meV per atom below the crystal."]}, "run_times": {"this_property": ["Our DFT code, r²SCAN single point with electric field gradients, 2 runs (8 atoms): 17 s (1,568 k-points) and 32 s (3,300 k-points) on 16 vCPUs (AMD EPYC).", "Our DFT code, r²SCAN single point (8 atoms, 672 k-points): 75 s on 4 vCPUs (Intel Xeon).", "Together these used 18 vCPU-minutes."]}}